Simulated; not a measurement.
{"formula": "Zr2Ni9In", "space_group": "P4/mmm", "property": "orbital make-up of the electronic states", "method": {"name": "r²SCAN, with Löwdin's projections of the states", "program": "our DFT code", "known_error": "In our tests on 61 crystals, our DFT code and VASP agreed within 0.05 eV on a centre and 1 point on a share nine times in ten, but another choice of orbitals often changes a share by 10 to 60% of itself, and typically moves a centre by 0.1 eV, or by 0.3 for an early metal's d and 0.7 for a metal's p."}, "notes": ["Our DFT code projects the states on free atoms' orbitals, made orthogonal by Löwdin's method, and our own script averages over energy, so counts and shares are approximate.", "A shell's centre is the mean energy of the middle 80% of its filled states, over all its element's atoms, and its marks are the means around their 10% and 90% points. Its count includes its share of the bonds, so a formally empty shell has one too.", "Energies are from the Fermi level, and states are counted down to −12 eV, or −17 for Zr 4d, In 5s and In 5p. A shell may have gaps between its marks, so its centre is a mean and needn't be a level. Weight in a distant band can pull a mark far out, and the centre too.", "Densities of states are of both spins, and are converged to about 5%, except beside narrow peaks and in dips. Those at the Fermi level are averaged over about 0.1 eV, so beside a steep edge they take in its tail.", "The rest of the states lies in shells that aren't named, such as most elements' outer s, or in no orbital, as between the atoms. Most metals' empty p shells aren't projected on, so their neighbours' counts and shares take in part of that weight.", "These states are calculated without spin–orbit coupling, which would split In 5p."], "caution": "The crystal's structure or ground state is in some doubt; see the notes after the results.", "structure": {"cell": {"a": 3.713, "c": 11.081}, "sites": [["Zr", "2g", 0, 0, 0.3308], ["Ni", "1c", 0.5, 0.5, 0], ["Ni", "2e", 0, 0.5, 0.5], ["Ni", "2h", 0.5, 0.5, 0.3325], ["Ni", "4i", 0, 0.5, 0.1664], ["In", "1a", 0, 0, 0]], "relaxed_in": "r²SCAN", "starting_structure": "a calculated one from the Alexandria database"}, "values": {"filled_shells": {"Zr 4d": {"electrons_per_atom": 3.3, "centre_eV": -3.0, "lower_mark_eV": -4.6, "upper_mark_eV": -1.0}, "Ni 3d": {"electrons_per_atom": 8.9, "centre_eV": -1.79, "lower_mark_eV": -3.3, "upper_mark_eV": -0.6}, "In 5s": {"electrons_per_atom": 1.3, "centre_eV": -6.6, "lower_mark_eV": -9.0, "upper_mark_eV": -1.9}, "In 5p": {"electrons_per_atom": 2.5, "centre_eV": -3.98, "lower_mark_eV": -6.8, "upper_mark_eV": -1.5}}, "states_at_the_fermi_level_per_eV_per_atom": 0.47, "mean_states_per_eV_per_atom_in_ranges_from_the_fermi_level": {"−1.5 to 0 eV": 2.03, "−0.3 to 0 eV": 0.98, "0 to 0.3 eV": 0.2, "0 to 1.5 eV": 0.52}, "shares_at_the_fermi_level_percent": {"Ni 3d": 84, "Zr 4d": 5, "In 5p": 2, "In 5s": 1, "the rest": 9}, "states_at_the_fermi_level_per_eV_per_atom_of_its_element": {"Zr 4d": 0.15, "Ni 3d": 0.53, "In 5s": 0.037, "In 5p": 0.092}}, "ground_state": {"method": "r²SCAN", "program": "our DFT code", "energy_above_hull_meV_per_atom": 42, "magnetic_order": "ferromagnetic", "kind_of_order_is_decided_in_this_method": false}, "notes_on_the_results": {"notes": ["Within 1.5 eV of the Fermi level the density of states, per eV and atom and averaged over about 0.1 eV, is highest (3.09) at −1.15 eV. Within 1.5 eV of the Fermi level it is lowest (0.10) at +0.30 eV.", "The remaining notes are on the crystal's structure and ground state.", "The magnetic order is undecided, since the lowest states are too close to rank with confidence. DFT often gives a metal weak moments that the real one lacks, so this one's may not be real."]}, "run_times": {"this_property": ["Our DFT code, r²SCAN single point with density of states (12 atoms, 400 k-points, 1,944-point k-mesh for the density of states, spin-polarised): 77 s on 16 vCPUs (AMD EPYC)."]}}